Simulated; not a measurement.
{"formula": "Bi2MnF8", "space_group": "C2/m", "property": "magnetic ordering temperature, exchange couplings and magnons", "method": {"name": "r²SCAN+U (U = 1.7 eV on Mn) fit to collinear orders' energies, with a classical Monte Carlo", "program": "The DFT code and UppASD 6.0.2", "known_error": "On oxides and fluorides with a U it was mostly too low, and came within a quarter of the measured ordering temperature for 7 of 9 in our first test but only 1 of 11 in a second, where it gave 0.1 to 2 times the measured one, and it was far too high for a ferromagnetic iodide."}, "notes": ["The couplings are from the energies of collinear orders, with the relaxed crystal held. 10 runs were made, in cells of up to 22 atoms. The k-meshes have 36 to 48 points.", "The Curie–Weiss temperature is much rougher than an ordering temperature, and can have the wrong sign where couplings compete.", "A coupling's neighbours are the number of such pairs that an atom of its first site has, on average.", "With the same couplings, quantum spins S would have mean-field and Curie–Weiss temperatures (S + 1)/S times as large as these classical ones.", "With a U the couplings and magnons may still be too strong. Classical spins order too low, which can hide that in the temperature.", "The values leave out spin–orbit coupling.", "The remaining notes are on the crystal's structure and ground state.", "In our tests on five chlorides and bromides, the gap in r²SCAN with a U was up to 1.5 eV too narrow. We have tested no fluoride, whose gap may be several eV too narrow.", "With spin–orbit coupling a gap in r²SCAN+U is usually too narrow, so it needn't be nearer the real one than the gap without.", "r²SCAN+U can choose the wrong magnetic order, or give one to a crystal that really has none."], "caution": "Some of these results are doubtful; see the notes after them.", "structure": {"cell": {"a": 13.727, "b": 3.931, "c": 5.352, "beta": 110.99}, "sites": [["Bi", "4i", 0.3364, 0, 0.3347], ["Mn", "2a", 0, 0, 0], ["F", "4i", 0.0939, 0, 0.4262], ["F", "4i", 0.1579, 0, 0.9565], ["F", "4i", 0.2879, 0, 0.6938], ["F", "4i", 0.4844, 0, 0.2219]], "relaxed_in": "r²SCAN+U (U = 1.7 eV on Mn)", "starting_structure": "a calculated one from the Alexandria database"}, "values": {"neel_temperature_K": 1.6, "mean_field_temperature_K": 7.3, "curie_weiss_temperature_K": -8.2, "model_keeps_the_order": true, "magnon_bandwidth_meV": 0.77, "fastest_magnon_speed_km_per_s": 0.44, "mean_spins_with_what_they_induce_μB": {"Mn": 5.0}, "chief_couplings": [{"pair": "Mn–Mn", "distance_Å": 3.93, "neighbours": 2, "spins": "opposed", "J_meV": -0.9}, {"pair": "Mn–Mn", "distance_Å": 5.35, "neighbours": 2, "spins": "opposed", "J_meV": -0.07}, {"pair": "Mn–Mn", "distance_Å": 6.64, "neighbours": 4, "spins": "parallel", "J_meV": -0.02}, {"pair": "Mn–Mn", "distance_Å": 7.14, "neighbours": 4, "spins": "half opposed", "J_meV": -0.02}, {"pair": "Mn–Mn", "distance_Å": 7.3, "neighbours": 4, "spins": "half opposed", "J_meV": 0.0}]}, "ground_state": {"method": "r²SCAN+U", "program": "dft", "energy_above_hull_meV_per_atom": 44, "magnetic_order": "antiferromagnetic"}, "notes_on_the_results": {"notes": ["They are fitted to E = −Σ J e·e over pairs of unit vectors, so a positive J favours parallel spins. There are 5 couplings, out to 7.3 Å, which take in those of longer bonds. The model lacks a coupling between spins two steps apart along a row of neighbours, at 7.9 Å, which no order in a merely doubled cell can show. They have as many terms as there are energies, so nothing tests the fit.", "All of one atom's couplings add up to: Mn +1.88 meV. In such a sum each counts as positive where it favours this order. In the model, parallel spins lie 2.0 meV per spin above this order, with the structure held.", "In the model this order is stable against every small turn, so no spiral, canting or other order lies lower. But the coupling that the model lacks, two steps along a row, can turn such an order into a spiral, and usually lowers the ordering temperature. So a spiral isn't ruled out for the crystal.", "In one direction its order has next to no stiffness, since its layers or chains are hardly coupled or since couplings cancel, and a lone layer or chain of such spins never quite orders. So the Monte Carlo's figure is only an estimate: the temperature at which the order spreads across the finite sample that was simulated, or across one of its layers. Whether and where the real crystal orders would depend on its anisotropy and on quantum fluctuations, which are left out.", "The magnons are from linear spin-wave theory without anisotropy. The long waves' speed in the slowest direction couldn't be settled."]}, "run_times": {"this_property": ["r²SCAN+U single point, 4 runs (22 atoms, 48 k-points, spin-polarised): 8 to 11 s each on 16 vCPUs (AMD EPYC), summing to 37 s.", "r²SCAN+U single point, 6 runs (22 atoms, spin-polarised): from 15 s (36 k-points) to 23 s (40 k-points) on 4 vCPUs (AMD EPYC), summing to 1.7 min.", "UppASD, classical Heisenberg Monte Carlo temperature scan with the model's ground state and spin waves (2 spins and 16 couplings per cell, supercells of some thousands of spins): 31 s on 16 vCPUs (AMD EPYC).", "Together these used 25 vCPU-minutes."]}}